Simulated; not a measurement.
{"formula": "MgTiIrAl", "space_group": "F-43m", "property": "point defect", "of": {"defect": "interstitial H"}, "method": {"name": "r²SCAN supercell at one k-point, searched from several starting structures in PBEsol, corrected for its size, and set against HSE06's band edges", "program": "VASP 6.6.1, with our DFT code for the band edges and the permittivity, and pydefect 0.10.1 for the correction"}, "notes": ["Charges from +1 to −1 were calculated, in a supercell of 52 atoms whose images lie 9.8 Å apart. There, at one mean-value k-point, away from Γ, VASP relaxed eleven defect structures with PBEsol, and then, with r²SCAN, the best at each charge that the defect held. A relaxation stops, often at its first step in the second functional, once it is predicted to gain under 4 meV more in the first or 8 meV in the second, and that gain is counted. One that runs out of steps may have up to 50 meV left. The size correction (after Kumagai and Oba) uses a static permittivity of 36.", "This method has missed carriers that trap themselves on low-spin Co in its oxides, so it may miss one on Ir here, and a level near a band edge may in truth be deeper.", "H₂ is taken as no richer than at 1000 K and 1 bar, and all else is at 0 K.", "The remaining notes are on the crystal's structure and ground state.", "In an intermetallic compound, boride, carbide or silicide of a transition metal, the gap in r²SCAN can be too wide as well as too narrow."], "caution": "Some of these results are doubtful; see the notes after them.", "structure": {"cell": {"a": 6.215}, "sites": [["Mg", "4a", 0, 0, 0], ["Ti", "4c", 0.25, 0.25, 0.25], ["Ir", "4b", 0.5, 0.5, 0.5], ["Al", "4d", 0.75, 0.75, 0.75]], "relaxed_in": "r²SCAN", "starting_structure": "a calculated one from the Open Quantum Materials Database"}, "values": {"host_band_gap_eV": 1.62, "stable_charges": [1, 0], "transition_levels": [{"charges": "+1/0", "above_valence_band_eV": 1.5, "below_conduction_band_eV": 0.13, "kind": "probably a shallow donor"}], "formation_energy_with_fermi_level_at_valence_band_top_eV": {"+1": 0.84, "0": 2.33}, "formation_energy_with_fermi_level_in_mid_gap_eV": 1.65, "growth_for_these_energies": {"favours_the_defect": "most", "chemical_potentials_from_elements_at_0_K_eV": {"H": -0.71}, "in_equilibrium_with": ["H₂ gas at 1000 K and 1 bar"]}, "unpaired_electrons": {"+1": 0, "0": 1}}, "ground_state": {"method": "r²SCAN", "program": "our DFT code", "energy_above_hull_meV_per_atom": 7, "magnetic_order": "none"}, "notes_on_the_results": {"notes": ["Aligned by the mean electrostatic potential, HSE06's valence-band top lies 0.18 eV below r²SCAN's, and its conduction-band bottom 0.32 eV above r²SCAN's, whose gap is 1.12 eV with the supercell's settings. These values leave out spin–orbit coupling, which narrows the ground state's gap by 0.07 eV. Unless it is said below, a deep level stays put while those edges move, so its depth changes by that edge's shift.", "At a charge of 0 the electron has a wide orbital made of the band's own states, so that electron's energy is counted from the conduction-band bottom, and moves with it from r²SCAN to HSE06.", "At a charge of +1, it has 1 Ir at 1.66 Å, 1 Mg at 1.90 Å, 1 Al at 1.90 Å and 1 Ti at 1.93 Å. At a charge of 0, with one unpaired electron and 39% of the atoms' spin on one Ti, it has 1 Ir at 1.72 Å, 1 Ti at 1.82 Å, 1 Al at 1.88 Å and 1 Mg at 1.95 Å.", "With the Fermi level at the valence-band top, the formation energy is 4.02 eV at a charge of −1. By these runs that charge is never stable, and in a larger cell the defect may not keep it.", "The level (+1/0) is probably shallow, since nearly all of its depth is the correction for the cell's size. Only its likeliest places were calculated, so a lower one may have been missed. Only the nearest neighbours are listed, so longer bonds may be left out."], "on_the_method": {"known_error": "This sort of defect wasn't checked systematically, but donors' levels deeper than 0.1 eV were 0.4 eV from measured ones on average, and anion vacancies' 0.6 eV; formation energies were 0.5 eV off for Schottky and Frenkel pairs, nearly all in halides, and a like calculation of neutral oxygen vacancies was 0.8 eV off."}}, "run_times": {"this_property": ["Our DFT code, r²SCAN single point (4 atoms, 6×6×6 k-mesh): 4 s on 4 vCPUs (Intel Xeon).", "Our DFT code, HSE06 single point with band energies (4 atoms, 6×6×6 k-mesh, bands at 2 k-points): 13 s on 16 vCPUs (Intel Xeon).", "Our DFT code, r²SCAN single point with band energies (4 atoms, 7×7×7 k-mesh, bands at 4 k-points): 5 s on 4 vCPUs (Intel Xeon).", "Our DFT code, r²SCAN DFPT Γ-point phonons, permittivity and Born charges with their ground state (4 atoms, 7×7×7 k-mesh, further k-points of its own for the field's response): 17 s on 4 vCPUs (Intel Xeon).", "pydefect, finite-size charge corrections, 11 runs: 2 to 3 s each on 4 vCPUs (Intel Xeon), summing to 23 s.", "Its runs, timed or not, include those on the perfect crystal, and any on an element, but not those behind its hull of competing phases."]}}